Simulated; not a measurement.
{"material": "amorphous SiO₂/largely crystalline HfO₂ with an oxide layer of 75% Sn and 25% Ga", "family": "dipole layers between amorphous silica and largely crystalline hafnia", "design": {"dopant": "Sn", "codopant": "Ga", "share": 25}, "added_cations_1e14_per_cm2": {"Ga": 1.81, "Sn": 5.44}, "method": "Learned potentials made this structure. NEP89 quenched the two films, and PET-MAD relaxed them, and then, with every mass set to 25 u, melted the middle of the stack at 5000 K, held it at 3200 K for 4.5 ps, cooled it to 1400 K in 9 ps and then to 100 K, and relaxed it. r²SCAN at 500 eV (PAW, Γ point, dipole correction) then relaxed it for up to 12 steps, towards 0.12 eV/Å. Atoms tagged 0 stayed where the potentials put them, and those tagged 2 moved as one body. The undoped stacks' and crystalline oxides' values were calculated beforehand in the DFT code, with the same PAW files. A threshold shift is the vacuum step of a blank, which is the same stack with a layer of HfO₂, less this stack's.", "check_against_measurements": "This method missed its check: for six elements, differences between mean shifts were 0.32 V off, where 0.25 was allowed and predicting no change gives 0.44. That supports a large change's direction, and not its size. The other quantities are unchecked. No measured shift was compared for Ga. No measured shift was compared for Sn.", "limits": "There is no silicon channel, gate metal or fixed charge, and the layer was put at the interface by hand. The potentials have no explicit long-range electrostatics. PET-MAD's energies favour large dipoles more than r²SCAN's do, so it probably exaggerates differences between layers. The slab's free faces can set its gap. The melt's height is fixed by an assumed volume for each oxide, which the added thickness mostly repeats.", "note": "This is one small glass. Its step scatters from glass to glass by 0.6 to 1.2 V, depending on the layer, so only the mean of many is a prediction. A state's shares are as the DFT code divides it among the atoms, and another division would give other shares.", "zero_of_the_shifts": "The blank only adds HfO₂ to HfO₂, which should shift nothing, yet its vacuum step lies 0.26 ± 0.05 V from that of the stack with no layer, for an unknown cause. So the zero of these shifts is unsure by about that much, and those from the blank were mostly more negative than the measured ones.", "threshold_shift_of_all_cells_V": {"mean": 0.114, "standard_error": 0.069, "cells": 120, "mean_from_the_stack_with_no_layer": 0.375}, "r2SCAN": {"vacuum_step_hafnia_less_silica_eV": -2.356, "slab_gap_eV": 3.055, "highest_filled_state_shares": {"O": 0.96, "Si": 0.02, "Hf": 0.0, "Sn": 0.01, "Ga": 0.01}, "lowest_empty_state_shares": {"O": 0.6, "Si": 0.02, "Hf": 0.06, "Sn": 0.31, "Ga": 0.01}, "threshold_shift_V": 0.716, "largest_force_left_eV_per_angstrom": 0.05, "dopants": {"Ga": {"effective_coordination_number": 4.42, "oxygen_bond_angstrom": 1.893, "share_of_its_oxygens_on_Si": 0.22, "share_of_its_oxygens_on_Hf": 0.67}, "Sn": {"effective_coordination_number": 4.76, "oxygen_bond_angstrom": 2.011, "share_of_its_oxygens_on_Si": 0.43, "share_of_its_oxygens_on_Hf": 0.43}}, "Si_O_Si_bridges": 40, "oxygens_on_one_Si": 16, "O_O_bonds": 0}, "HSE06_on_that_structure": {"vacuum_step_hafnia_less_silica_eV": -2.512, "slab_gap_eV": 4.187}, "structure_from_the_learned_potentials": {"cell_angstrom": [10.5, 10.5, 29.0], "elements": "O O Si O Si O Si O O O O Si O Si O O Si O O O O O O Si O O O O Si O O O Si Si Si O O Si O O Si O Si O O Si Si O O Si O Si Si O Si Si O O O O O O O O O O O Si O O Si Si O O Hf Hf O O O Hf Hf O O O O Hf Hf O Hf O Hf Hf O O O O O O O Hf Hf O O O O O O O O O Hf Hf O O O Hf Hf O O Hf O Hf O O O O Hf O Hf Hf O Hf Hf O O O O O Hf O Hf O O O O Sn O O O Ga Sn O O O Sn O O O O O O O Sn Sn Ga Sn O", "tags": "00001100111011010101000000110000100001011011001110101111010001100100101011122122111212212221211121221111211112211212122221222111222112221212122111111111111111111111111", "positions_angstrom": [[2.664, 7.051, 7.584], [5.564, 3.476, 8.056], [6.219, 0.589, 7.085], [2.446, 10.055, 8.995], [5.542, 6.369, 13.804], [5.631, 0.61, 10.538], [6.163, 3.412, 6.555], [1.375, 8.033, 5.551], [9.618, 9.618, 12.376], [6.838, 6.719, 10.194], [7.396, 10.424, 19.669], [8.824, 4.387, 7.373], [4.318, 10.188, 12.874], [6.069, 3.326, 11.447], [7.292, 1.156, 8.198], [1.356, 5.826, 11.095], [5.41, 6.345, 6.062], [4.195, 7.152, 9.894], [6.736, 7.254, 5.752], [0.144, 0.035, 10.024], [0.376, 8.959, 7.803], [8.032, 5.595, 8.053], [9.531, 3.603, 8.613], [0.558, 3.048, 8.635], [3.46, 4.846, 8.634], [6.916, 9.828, 6.351], [5.258, 7.768, 14.576], [7.195, 2.553, 10.535], [0.179, 8.973, 6.204], [4.008, 6.889, 5.367], [3.392, 2.081, 8.656], [5.607, 4.732, 5.738], [0.169, 3.006, 11.637], [7.649, 8.38, 6.543], [3.836, 6.4, 8.511], [9.908, 4.815, 6.232], [5.872, 1.86, 6.088], [9.562, 0.198, 11.201], [5.21, 6.528, 7.66], [1.039, 8.188, 10.264], [1.685, 7.665, 15.228], [7.77, 8.082, 8.153], [5.47, 7.279, 10.904], [9.475, 6.752, 9.74], [9.162, 8.438, 5.905], [3.307, 0.58, 8.033], [8.001, 6.805, 9.09], [9.778, 1.693, 11.808], [9.725, 4.309, 11.729], [0.934, 4.253, 6.127], [1.2, 3.383, 12.959], [4.21, 3.451, 8.919], [7.055, 1.105, 9.849], [1.675, 6.849, 16.62], [0.984, 9.428, 9.235], [5.65, 10.238, 11.935], [0.987, 2.714, 5.505], [4.74, 3.512, 10.489], [1.383, 4.032, 7.656], [1.86, 5.415, 5.494], [4.829, 0.07, 7.781], [0.973, 2.968, 10.207], [8.154, 0.086, 10.423], [2.594, 0.757, 6.578], [7.766, 3.491, 6.574], [5.658, 2.66, 12.911], [0.278, 0.039, 5.698], [2.464, 6.873, 5.964], [5.889, 8.757, 11.342], [0.528, 1.597, 7.887], [0.191, 6.924, 10.784], [1.073, 1.298, 6.357], [3.449, 2.405, 15.059], [7.342, 1.541, 17.759], [8.834, 5.103, 19.409], [2.439, 8.712, 23.212], [0.968, 8.715, 21.818], [6.795, 0.189, 13.019], [8.939, 8.723, 21.611], [2.44, 1.71, 23.211], [4.488, 9.496, 14.712], [9.972, 10.458, 19.902], [5.411, 5.35, 18.022], [1.293, 10.464, 23.632], [2.733, 8.905, 15.282], [2.44, 5.208, 23.209], [10.356, 3.462, 22.096], [0.621, 3.396, 16.111], [7.693, 5.214, 23.196], [3.738, 6.961, 23.582], [5.102, 6.963, 22.106], [3.651, 1.894, 19.475], [3.736, 10.462, 23.587], [4.976, 7.034, 19.998], [9.909, 1.777, 17.993], [4.751, 8.591, 17.897], [8.939, 1.713, 21.614], [1.128, 0.703, 13.511], [0.971, 5.211, 21.813], [5.1, 10.462, 22.108], [3.945, 5.236, 19.475], [4.703, 5.172, 14.461], [4.561, 10.476, 19.803], [10.101, 7.037, 19.978], [3.685, 8.716, 21.626], [4.88, 3.471, 20.023], [9.966, 8.694, 17.911], [7.659, 6.727, 19.349], [8.134, 4.443, 17.247], [6.215, 8.714, 21.812], [5.104, 3.462, 22.106], [6.042, 10.411, 17.99], [1.882, 9.109, 18.678], [6.217, 1.711, 21.819], [2.094, 6.607, 14.052], [10.358, 6.963, 22.094], [3.588, 8.586, 19.49], [8.99, 6.966, 23.564], [6.547, 10.461, 23.631], [7.692, 8.714, 23.198], [8.943, 5.215, 21.611], [6.322, 3.326, 17.682], [1.292, 3.463, 23.632], [8.988, 10.466, 23.574], [3.689, 1.71, 21.625], [7.166, 6.223, 14.0], [0.558, 0.016, 17.984], [1.832, 1.441, 18.816], [7.694, 1.712, 23.202], [10.354, 10.466, 22.099], [3.737, 3.458, 23.582], [8.611, 8.696, 19.431], [8.557, 1.627, 19.487], [6.217, 5.214, 21.812], [6.548, 3.466, 23.627], [1.295, 6.96, 23.627], [4.852, 1.804, 17.944], [8.988, 3.464, 23.567], [7.177, 1.277, 14.632], [3.689, 5.209, 21.625], [0.796, 3.284, 18.264], [0.971, 1.714, 21.817], [6.549, 6.965, 23.625], [8.453, 2.854, 14.347], [9.802, 5.328, 14.296], [10.237, 10.002, 14.217], [2.659, 3.824, 18.803], [2.533, 6.706, 19.362], [1.046, 0.564, 16.167], [4.839, 3.396, 14.429], [1.583, 2.038, 14.838], [6.15, 2.922, 15.721], [10.168, 3.416, 19.974], [5.052, 6.52, 12.256], [0.84, 7.172, 18.349], [9.887, 6.854, 12.256], [0.206, 8.275, 14.953], [6.85, 4.68, 11.798], [0.002, 5.222, 18.164], [7.197, 8.676, 17.899], [5.8, 0.067, 15.869], [8.705, 0.214, 15.193], [0.937, 5.458, 13.013], [8.391, 5.43, 12.712], [6.101, 7.159, 18.329], [9.229, 4.029, 15.671], [7.57, 3.484, 19.496]]}, "structure_after_r2SCAN": {"cell_angstrom": [10.5, 10.5, 29.0], "elements": "O O Si O Si O Si O O O O Si O Si O O Si O O O O O O Si O O O O Si O O O Si Si Si O O Si O O Si O Si O O Si Si O O Si O Si Si O Si Si O O O O O O O O O O O Si O O Si Si O O Hf Hf O O O Hf Hf O O O O Hf Hf O Hf O Hf Hf O O O O O O O Hf Hf O O O O O O O O O Hf Hf O O O Hf Hf O O Hf O Hf O O O O Hf O Hf Hf O Hf Hf O O O O O Hf O Hf O O O O Sn O O O Ga Sn O O O Sn O O O O O O O Sn Sn Ga Sn O", "tags": "00001100111011010101000000110000100001011011001110101111010001100100101011122122111212212221211121221111211112211212122221222111222112221212122111111111111111111111111", "positions_angstrom": [[2.664, 7.051, 7.584], [5.564, 3.476, 8.056], [6.219, 0.589, 7.085], [2.446, 10.055, 8.995], [5.6, 6.333, 13.769], [5.593, 0.671, 10.475], [6.163, 3.412, 6.555], [1.375, 8.033, 5.551], [9.531, 9.574, 12.32], [6.947, 6.676, 10.243], [7.387, 10.353, 19.36], [8.824, 4.387, 7.373], [4.223, 10.046, 12.664], [6.071, 3.295, 11.397], [7.292, 1.156, 8.198], [1.367, 5.781, 10.965], [5.41, 6.345, 6.062], [4.229, 7.12, 9.893], [6.736, 7.254, 5.752], [0.1, 0.009, 9.995], [0.376, 8.959, 7.803], [8.032, 5.595, 8.053], [9.531, 3.603, 8.613], [0.558, 3.048, 8.635], [3.46, 4.846, 8.634], [6.916, 9.828, 6.351], [5.303, 7.696, 14.594], [7.212, 2.571, 10.478], [0.179, 8.973, 6.204], [4.008, 6.889, 5.367], [3.392, 2.081, 8.656], [5.607, 4.732, 5.738], [0.1, 2.959, 11.559], [7.649, 8.38, 6.543], [3.836, 6.4, 8.511], [9.908, 4.815, 6.232], [5.872, 1.86, 6.088], [9.509, 0.161, 11.157], [5.21, 6.528, 7.66], [1.109, 8.199, 10.253], [1.751, 7.599, 14.969], [7.77, 8.082, 8.153], [5.53, 7.274, 10.851], [9.554, 6.779, 9.619], [9.162, 8.438, 5.905], [3.307, 0.58, 8.033], [8.046, 6.81, 9.067], [9.678, 1.677, 11.736], [9.703, 4.296, 11.645], [0.934, 4.253, 6.127], [1.16, 3.331, 12.851], [4.21, 3.451, 8.919], [7.044, 1.114, 9.819], [1.771, 6.742, 16.342], [0.989, 9.433, 9.222], [5.589, 10.205, 11.799], [0.987, 2.714, 5.505], [4.733, 3.522, 10.48], [1.383, 4.032, 7.656], [1.86, 5.415, 5.494], [4.829, 0.07, 7.781], [0.978, 2.924, 10.191], [8.095, 0.059, 10.4], [2.594, 0.757, 6.578], [7.766, 3.491, 6.574], [5.656, 2.55, 12.806], [0.278, 0.039, 5.698], [2.464, 6.873, 5.964], [5.932, 8.786, 11.129], [0.528, 1.597, 7.887], [0.246, 6.923, 10.68], [1.073, 1.298, 6.357], [3.424, 2.361, 14.882], [7.304, 1.492, 17.477], [8.8, 5.039, 19.033], [2.404, 8.652, 22.841], [0.934, 8.656, 21.447], [6.674, 0.073, 12.968], [8.905, 8.664, 21.24], [2.406, 1.651, 22.84], [4.524, 9.428, 14.51], [9.955, 10.398, 19.536], [5.364, 5.306, 17.674], [1.259, 10.404, 23.261], [2.758, 8.865, 15.056], [2.405, 5.149, 22.838], [10.322, 3.402, 21.725], [0.656, 3.3, 15.819], [7.659, 5.154, 22.825], [3.703, 6.901, 23.21], [5.068, 6.903, 21.735], [3.596, 1.847, 19.121], [3.702, 10.402, 23.216], [4.937, 6.98, 19.636], [9.873, 1.723, 17.638], [4.702, 8.535, 17.551], [8.905, 1.653, 21.243], [1.143, 0.6, 13.204], [0.937, 5.151, 21.442], [5.066, 10.403, 21.737], [3.896, 5.194, 19.116], [4.76, 5.111, 14.368], [4.521, 10.409, 19.464], [10.064, 6.95, 19.609], [3.651, 8.657, 21.254], [4.874, 3.426, 19.632], [9.921, 8.608, 17.555], [7.613, 6.658, 18.982], [8.091, 4.395, 17.004], [6.18, 8.654, 21.441], [5.069, 3.402, 21.734], [5.999, 10.363, 17.733], [1.832, 9.044, 18.317], [6.183, 1.651, 21.448], [2.174, 6.547, 13.795], [10.324, 6.903, 21.723], [3.535, 8.53, 19.129], [8.956, 6.906, 23.193], [6.512, 10.401, 23.259], [7.658, 8.654, 22.826], [8.908, 5.155, 21.24], [6.267, 3.285, 17.469], [1.258, 3.403, 23.261], [8.954, 10.406, 23.203], [3.655, 1.65, 21.254], [7.229, 6.216, 13.951], [0.496, -0.059, 17.637], [1.819, 1.358, 18.372], [7.66, 1.652, 22.83], [10.32, 10.406, 21.728], [3.703, 3.398, 23.21], [8.568, 8.612, 19.071], [8.538, 1.572, 19.141], [6.183, 5.154, 21.44], [6.513, 3.406, 23.256], [1.261, 6.9, 23.256], [4.813, 1.738, 17.637], [8.953, 3.404, 23.196], [7.19, 1.188, 14.523], [3.654, 5.149, 21.254], [0.79, 3.206, 17.916], [0.936, 1.654, 21.445], [6.514, 6.905, 23.254], [8.537, 2.703, 14.224], [9.808, 5.303, 14.158], [10.279, 9.954, 14.11], [2.62, 3.743, 18.528], [2.479, 6.653, 19.045], [0.92, 0.451, 15.776], [4.841, 3.333, 14.275], [1.597, 1.964, 14.494], [6.163, 2.864, 15.523], [10.148, 3.368, 19.611], [5.128, 6.589, 12.237], [0.802, 7.094, 17.981], [9.91, 6.85, 12.135], [0.26, 8.174, 14.725], [6.816, 4.636, 11.849], [-0.035, 5.153, 17.76], [7.147, 8.622, 17.58], [5.763, 0.039, 15.677], [8.676, 0.057, 15.072], [0.92, 5.409, 12.866], [8.392, 5.503, 12.567], [6.057, 7.105, 17.937], [9.252, 3.962, 15.478], [7.544, 3.417, 19.228]]}, "run_times": ["melt and quench of 2 cells with the learned potential PET-MAD, 64 runs (167 atoms): 2,105 to 6,058 s each on 4 vCPUs (AMD EPYC, Intel Xeon).", "r²SCAN relaxation, 128 runs (167 atoms): 113 to 1,350 s each on 16 vCPUs (AMD EPYC, Intel Xeon).", "HSE06 single point, 4 runs (167 atoms): 551 to 1,048 s each on 16 vCPUs (Intel Xeon)."]}